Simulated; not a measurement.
{"formula": "ZrOs2", "space_group": "P6_3/mmc", "property": "surface energy and work function", "of": {"face": "(0 0 0 1)", "terminations": ["Os, with Zr at 0.58 Å beneath it as cut", "Zr, with 3 Os at 1.57 Å beneath it as cut"]}, "method": {"name": "r²SCAN on a slab", "program": "dft", "known_error": "In our r²SCAN tests, work functions were 0.2 eV too low on average and up to 0.7 (37 faces of 16 crystals), and five elements' mean surface energies within 21% of measurement; compounds' are untested."}, "notes": ["The surface stress is rough: in our test on one face of a metal, it went from 0.8 to 1.9 N/m with the mesh and the thickness.", "The cut breaks 38.5 Zr–Os (3.06 to 3.08 Å), 12.8 Os–Os (2.65 Å) and 12.8 Zr–Zr (3.21 Å) bonds per nm², for the two new faces together.", "The slab's two sides differ, so its energy and stress are their means, and any pair of numbers is in the order of the terminations.", "The slab is bare and stoichiometric. A learned potential (PET-OMat) chose its cut and starting positions, from which r²SCAN relaxed it, with its middle held. A reconstruction may have been missed, and no other thickness was tried.", "The values leave out spin–orbit coupling."], "caution": "The crystal's structure or ground state is in some doubt; see the notes after the results.", "structure": {"cell": {"a": 5.197, "c": 8.585}, "sites": [["Zr", "4f", "1/3", "2/3", 0.0672], ["Os", "2a", 0, 0, 0], ["Os", "6h", 0.8277, 0.6554, 0.25]], "relaxed_in": "r²SCAN", "starting_structure": "a measured one from the Crystallography Open Database", "slab": {"atoms": 24, "thickness_A": 17.2, "surface_cell": {"a": 5.2, "b": 5.2, "gamma": 120.0}}}, "values": {"mean_surface_energy_J_per_m2": 2.91, "work_function_eV": [3.47, 2.55], "mean_tensile_surface_stress_averaged_over_directions_N_per_m": 2.4, "outer_atoms_move_out_from_slab_middle_A": [{"Os": -0.22}, {"Zr": -0.32}]}, "ground_state": {"method": "r²SCAN", "program": "dft", "energy_above_hull_meV_per_atom": 0, "magnetic_order": "none"}, "notes_on_the_results": {"notes": ["Another cut of this face gives 2.96 J/m², as the mean of its two sides.", "Another cut of this face gives 2.96 J/m².", "The remaining notes are on the crystal's structure and ground state.", "Learned potentials relaxed some other structures of this formula and put them higher, and DFT didn't calculate them, so one may still be lower."]}, "run_times": {"this_property": ["The learned potential PET-OMat, first guess at the structure, which DFT may not use (12 atoms): 9 s on 4 vCPUs (AMD EPYC).", "The learned potential PET-OMat, screening and relaxations of candidate slabs, 3 runs (at most 112 atoms): from 49 s (1 face) to 3.1 min (12 faces) on 16 vCPUs (AMD EPYC), summing to 5.2 min.", "r²SCAN relaxation in a fixed cell (48 atoms, 21 k-points, cell with vacuum, 6 steps): 3.2 min on 16 vCPUs (AMD EPYC).", "r²SCAN relaxation in a fixed cell, 2 runs (cell with vacuum): 72 s (24 atoms, 49 k-points, 7 steps) and 2.0 min (36 atoms, 35 k-points, 6 steps) on 4 vCPUs (Intel Xeon 6975P-C).", "r²SCAN single point, 6 runs: from 19 s (12 atoms, 968 k-points) to 2.9 min (36 atoms, 77 k-points, cell with vacuum) on 4 vCPUs, summing to 12 min.", "r²SCAN relaxation in a fixed cell, 2 runs (48 atoms, 28 k-points, cell with vacuum, 7 steps): 90 s to 2.5 min each on 16 vCPUs.", "r²SCAN single point, 3 runs: from 39 s (24 atoms, 528 k-points) to 99 s (48 atoms, 66 k-points, cell with vacuum) on 16 vCPUs (AMD EPYC), summing to 3.5 min.", "Together these used 5.3 vCPU-hours.", "These runs were for 5 cuts of its faces together."]}}